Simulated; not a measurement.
{"formula": "Hf2Fe2Si2C", "space_group": "C2/m", "property": "altermagnetism and spin splitting", "method": {"name": "r²SCAN", "program": "dft", "known_error": "Its classing of a given order agreed with a second analysis for all 137 antiferromagnets in our tests, so it is as sure as the calculated order and structure."}, "notes": ["The values leave out spin–orbit coupling.", "The remaining notes are on the crystal's structure and ground state.", "r²SCAN puts the magnetic metals Cr, Fe and Co too low in energy beside many of their compounds, so one that has been made can seem unstable, most of all where that element is among its competing phases."], "caution": "The crystal's structure or ground state is in some doubt; see the notes after the results.", "structure": {"cell": {"a": 10.012, "b": 3.678, "c": 6.372, "beta": 127.84}, "sites": [["Hf", "4i", 0.4378, 0, 0.7055], ["Fe", "4i", 0.2062, 0, 0.0974], ["Si", "4i", 0.1515, 0, 0.6897], ["C", "2a", 0, 0, 0]], "relaxed_in": "r²SCAN", "starting_structure": "a calculated one from the Alexandria database"}, "values": {"is_altermagnet": false, "largest_spin_moment_within_a_sphere_μB": 0.54}, "ground_state": {"method": "r²SCAN", "program": "dft", "energy_above_hull_meV_per_atom": 127, "magnetic_order": "antiferromagnetic"}, "notes_on_the_results": {"notes": ["In the calculated order, spins are opposed in all of the Fe–Fe pairs at 2.65 Å and in all at 3.51 Å. The real crystal's pattern can be another.", "It isn't an altermagnet, since a translation takes one spin's atoms to the other's, which makes the two spins' bands the same at every k-point. None of the orders that were searched is one.", "The remaining notes are on the crystal's structure and ground state.", "DFT often gives a metal weak moments that the real one lacks, so this one's may not be real."]}}